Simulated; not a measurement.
{"material": "amorphous Ga₂Zr₂O₇ on GaN", "family": "amorphous insulators on GaN and silicon carbide", "design": {"channel": "GaN", "host": "Zr", "guest": "Ga", "share": 0.5, "nitrogen": 0}, "what": "one periodic stack of amorphous Ga₂Zr₂O₇ and GaN(0001), with two interfaces", "formula": "Ga140Zr20H18N120O79", "method": "Quenched from the melt with the learned potential PET-MAD, and partly relaxed in r²SCAN with the channel's inner planes held. The barriers use this stack's line-up, HSE06 edges for the channel, and dielectric-dependent PBE0 edges for the vibrating glass. The channel is two mirrored halves, whose backs are capped with hydrogen and face each other across a gap.", "check_against_measurements": {"summary": "Barriers for holes were compared with 18 photoemission values from three groups, mostly of simple oxides on GaN. A change of insulator within one group's values was 0.63 eV off, against 1.03 eV for predicting no change, but among the metal oxides alone it was hardly better than predicting no change. Barriers for electrons failed the same check (1.6 eV off, no better than no change), and oxynitrides, the interface's own dipole and the other properties are unchecked.", "properties": {"barrier for holes": {"bar": "missed, with an error in a change of 0.63 eV, where 0.5 was allowed and predicting no change gives 1.03", "least_change_taken_as_resolved": "0.65 eV"}}, "failed": {"barrier for electrons": "an error in a change of 1.63 eV, against a bar of 0.50 and 1.60 for predicting no change"}}, "known_limit": "Against 12 measured cases on GaN and SiC, ten of this method's conduction edges were within about 0.8 eV, as often high as low. MgO's was about 3 eV too low, and that of an oxide of Al and Ti 1.5 eV too high. So a change in the barrier for electrons between insulators was no better than predicting none.", "caveats": ["By our own rule, a cell is partly crystallised if its cations' strongest Bragg peak is over half a perfect crystal's. Glassy ones have 0.15 to 0.4 of it, and some lie between.", "The hybrid's gaps of these glasses can miss those of real films by about 2 eV either way. Silica's is 9.9 eV against a measured 8.9 (Afanas'ev and Stesmans, 2000), and MgO's barriers on GaN are 2.3 eV for holes and 0.1 for electrons, against a measured 1.2 and 2.8 (Supardan and colleagues, 2019)."], "against_photoemission": "This very pair wasn't compared. In the check's Ga₂O₃ on GaN, the insulator's conduction edge over the channel's valence edge is 0.38 eV below one group's measured value, and the barrier for holes is within 0.1 eV of one group's measured value. In the check's ZrO₂ on GaN, the insulator's conduction edge over the channel's valence edge is 0.32 eV below one group's measured value, and the barrier for holes is 0.75 eV above one group's measured value. This design may miss by another amount.", "quench_ps": 13.8, "partly_crystallised": false, "strongest_bragg_peak_of_the_cations": 0.221, "barriers_ev": {"electrons": 1.129, "holes": 1.368}, "r2scan_gap_at_one_k_point_ev": 2.294, "largest_force_left_ev_angstrom": 0.107, "structure_from_learned_potential": {"lattice_angstrom": [[9.567, 5.524, 0.0], [-9.567, 5.524, 0.0], [0.0, 0.0, 44.727]], "sites_fractional": [["Ga", 0.9984, 0.4981, 0.6245], ["Ga", 0.1727, 0.8366, 0.6256], ["Ga", 0.0033, 0.9987, 0.6281], ["Ga", 0.1703, 0.3347, 0.6259], ["Ga", 0.3344, 0.6745, 0.6269], ["Ga", 0.3358, 0.1705, 0.628], ["Ga", 0.4994, 0.5029, 0.6284], ["Ga", 0.6667, 0.8381, 0.6281], ["Ga", 0.5044, 0.0063, 0.6282], ["Ga", 0.6666, 0.3341, 0.6268], ["Ga", 0.8347, 0.6671, 0.626], ["Ga", 0.8393, 0.1662, 0.626], ["N", 0.1654, 0.6664, 0.6122], ["N", 0.3381, 0.0057, 0.6129], ["N", 0.1671, 0.1658, 0.6131], ["N", 0.3347, 0.5055, 0.613], ["N", 0.5031, 0.84, 0.6125], ["N", 0.5014, 0.338, 0.613], ["N", 0.6668, 0.6699, 0.6143], ["N", 0.8363, 0.9975, 0.6131], ["N", 0.6724, 0.169, 0.6134], ["N", 0.832, 0.4997, 0.6118], ["N", 0.0031, 0.8335, 0.6126], ["N", 0.0032, 0.3329, 0.6117], ["Ga", 0.1668, 0.6667, 0.5688], ["Ga", 0.3346, 0.0013, 0.5694], ["Ga", 0.1667, 0.166, 0.5695], ["Ga", 0.3338, 0.501, 0.5694], ["Ga", 0.5007, 0.8346, 0.5693], ["Ga", 0.5, 0.3342, 0.5696], ["Ga", 0.6661, 0.667, 0.5699], ["Ga", 0.8338, 0.9991, 0.5694], ["Ga", 0.6672, 0.1667, 0.5695], ["Ga", 0.8326, 0.4997, 0.5687], ["Ga", 0.0004, 0.8336, 0.5692], ["Ga", 0.0005, 0.3329, 0.5686], ["N", 0.0, 0.5, 0.5549], ["N", 0.1667, 0.8333, 0.5549], ["N", 0.0, 0.0, 0.5549], ["N", 0.1667, 0.3333, 0.5549], ["N", 0.3333, 0.6667, 0.5549], ["N", 0.3333, 0.1667, 0.5549], ["N", 0.5, 0.5, 0.5549], ["N", 0.6667, 0.8333, 0.5549], ["N", 0.5, 0.0, 0.5549], ["N", 0.6667, 0.3333, 0.5549], ["N", 0.8333, 0.6667, 0.5549], ["N", 0.8333, 0.1667, 0.5549], ["Ga", 0.0, 0.5, 0.5112], ["Ga", 0.1667, 0.8333, 0.5112], ["Ga", 0.0, 0.0, 0.5112], ["Ga", 0.1667, 0.3333, 0.5112], ["Ga", 0.3333, 0.6667, 0.5112], ["Ga", 0.3333, 0.1667, 0.5112], ["Ga", 0.5, 0.5, 0.5112], ["Ga", 0.6667, 0.8333, 0.5112], ["Ga", 0.5, 0.0, 0.5112], ["Ga", 0.6667, 0.3333, 0.5112], ["Ga", 0.8333, 0.6667, 0.5112], ["Ga", 0.8333, 0.1667, 0.5112], ["N", 0.1667, 0.6667, 0.4969], ["N", 0.3333, 1.0, 0.4969], ["N", 0.1667, 0.1667, 0.4969], ["N", 0.3333, 0.5, 0.4969], ["N", 0.5, 0.8333, 0.4969], ["N", 0.5, 0.3333, 0.4969], ["N", 0.6667, 0.6667, 0.4969], ["N", 0.8333, 1.0, 0.4969], ["N", 0.6667, 0.1667, 0.4969], ["N", 0.8333, 0.5, 0.4969], ["N", 0.0, 0.8333, 0.4969], ["N", 1.0, 0.3333, 0.4969], ["Ga", 0.1667, 0.6667, 0.4531], ["Ga", 0.3333, 1.0, 0.4531], ["Ga", 0.1667, 0.1667, 0.4531], ["Ga", 0.3333, 0.5, 0.4531], ["Ga", 0.5, 0.8333, 0.4531], ["Ga", 0.5, 0.3333, 0.4531], ["Ga", 0.6667, 0.6667, 0.4531], ["Ga", 0.8333, 1.0, 0.4531], ["Ga", 0.6667, 0.1667, 0.4531], ["Ga", 0.8333, 0.5, 0.4531], ["Ga", 0.0, 0.8333, 0.4531], ["Ga", 1.0, 0.3333, 0.4531], ["N", 0.0, 0.5, 0.4388], ["N", 0.1667, 0.8333, 0.4388], ["N", 0.0, 0.0, 0.4388], ["N", 0.1667, 0.3333, 0.4388], ["N", 0.3333, 0.6667, 0.4388], ["N", 0.3333, 0.1667, 0.4388], ["N", 0.5, 0.5, 0.4388], ["N", 0.6667, 0.8333, 0.4388], ["N", 0.5, 0.0, 0.4388], ["N", 0.6667, 0.3333, 0.4388], ["N", 0.8333, 0.6667, 0.4388], ["N", 0.8333, 0.1667, 0.4388], ["Ga", 0.0, 0.5, 0.395], ["Ga", 0.1667, 0.8333, 0.395], ["Ga", 0.0, 0.0, 0.395], ["Ga", 0.1667, 0.3333, 0.395], ["Ga", 0.3333, 0.6667, 0.395], ["Ga", 0.3333, 0.1667, 0.395], ["Ga", 0.5, 0.5, 0.395], ["Ga", 0.6667, 0.8333, 0.395], ["Ga", 0.5, 0.0, 0.395], ["Ga", 0.6667, 0.3333, 0.395], ["Ga", 0.8333, 0.6667, 0.395], ["Ga", 0.8333, 0.1667, 0.395], ["N", 0.1667, 0.6667, 0.3807], ["N", 0.3333, 1.0, 0.3807], ["N", 0.1667, 0.1667, 0.3807], ["N", 0.3333, 0.5, 0.3807], ["N", 0.5, 0.8333, 0.3807], ["N", 0.5, 0.3333, 0.3807], ["N", 0.6667, 0.6667, 0.3807], ["N", 0.8333, 1.0, 0.3807], ["N", 0.6667, 0.1667, 0.3807], ["N", 0.8333, 0.5, 0.3807], ["N", 0.0, 0.8333, 0.3807], ["N", 1.0, 0.3333, 0.3807], ["H", 0.3333, 1.0, 0.3579], ["H", 0.1667, 0.1667, 0.3579], ["H", 0.3333, 0.5, 0.3579], ["H", 0.5, 0.8333, 0.3579], ["H", 0.6667, 0.6667, 0.3579], ["H", 0.6667, 0.1667, 0.3579], ["H", 0.8333, 0.5, 0.3579], ["H", 0.0, 0.8333, 0.3579], ["H", 1.0, 0.3333, 0.3579], ["Ga", 0.0024, 0.4984, 0.0001], ["Ga", 0.1699, 0.8332, 0.001], ["Ga", 0.0023, 0.0031, 0.9992], ["Ga", 0.1701, 0.3332, 0.9975], ["Ga", 0.3383, 0.668, 0.0], ["Ga", 0.3315, 0.1664, 0.9981], ["Ga", 0.501, 0.5002, 0.9985], ["Ga", 0.6657, 0.8309, 0.0014], ["Ga", 0.5021, 0.0043, 0.0021], ["Ga", 0.6698, 0.3371, 0.9979], ["Ga", 0.8333, 0.6674, 0.9995], ["Ga", 0.8345, 0.1681, 0.0026], ["N", 0.1684, 0.6647, 0.0143], ["N", 0.334, 0.0027, 0.0148], ["N", 0.1681, 0.1686, 0.0138], ["N", 0.3334, 0.4988, 0.0136], ["N", 0.5012, 0.8363, 0.0148], ["N", 0.5005, 0.3313, 0.0128], ["N", 0.6669, 0.6653, 0.0147], ["N", 0.8338, 0.9994, 0.0145], ["N", 0.6689, 0.1712, 0.015], ["N", 0.8367, 0.501, 0.0138], ["N", 0.002, 0.8352, 0.0132], ["N", 0.0049, 0.334, 0.0142], ["Ga", 0.1669, 0.6661, 0.0579], ["Ga", 0.3333, 0.0011, 0.0581], ["Ga", 0.1672, 0.1673, 0.0574], ["Ga", 0.3332, 0.4993, 0.0573], ["Ga", 0.5, 0.8336, 0.0583], ["Ga", 0.5002, 0.3327, 0.0569], ["Ga", 0.6664, 0.6657, 0.058], ["Ga", 0.8336, 0.9996, 0.0581], ["Ga", 0.667, 0.168, 0.0583], ["Ga", 0.8336, 0.4998, 0.0575], ["Ga", 0.0001, 0.8336, 0.0574], ["Ga", 0.0019, 0.3341, 0.0579], ["N", 0.0, 0.5, 0.0724], ["N", 0.1667, 0.8333, 0.0724], ["N", 0.0, 0.0, 0.0724], ["N", 0.1667, 0.3333, 0.0724], ["N", 0.3333, 0.6667, 0.0724], ["N", 0.3333, 0.1667, 0.0724], ["N", 0.5, 0.5, 0.0724], ["N", 0.6667, 0.8333, 0.0724], ["N", 0.5, 0.0, 0.0724], ["N", 0.6667, 0.3333, 0.0724], ["N", 0.8333, 0.6667, 0.0724], ["N", 0.8333, 0.1667, 0.0724], ["Ga", 0.0, 0.5, 0.1161], ["Ga", 0.1667, 0.8333, 0.1161], ["Ga", 0.0, 0.0, 0.1161], ["Ga", 0.1667, 0.3333, 0.1161], ["Ga", 0.3333, 0.6667, 0.1161], ["Ga", 0.3333, 0.1667, 0.1161], ["Ga", 0.5, 0.5, 0.1161], ["Ga", 0.6667, 0.8333, 0.1161], ["Ga", 0.5, 0.0, 0.1161], ["Ga", 0.6667, 0.3333, 0.1161], ["Ga", 0.8333, 0.6667, 0.1161], ["Ga", 0.8333, 0.1667, 0.1161], ["N", 0.1667, 0.6667, 0.1304], ["N", 0.3333, 1.0, 0.1304], ["N", 0.1667, 0.1667, 0.1304], ["N", 0.3333, 0.5, 0.1304], ["N", 0.5, 0.8333, 0.1304], ["N", 0.5, 0.3333, 0.1304], ["N", 0.6667, 0.6667, 0.1304], ["N", 0.8333, 1.0, 0.1304], ["N", 0.6667, 0.1667, 0.1304], ["N", 0.8333, 0.5, 0.1304], ["N", 0.0, 0.8333, 0.1304], ["N", 1.0, 0.3333, 0.1304], ["Ga", 0.1667, 0.6667, 0.1742], ["Ga", 0.3333, 1.0, 0.1742], ["Ga", 0.1667, 0.1667, 0.1742], ["Ga", 0.3333, 0.5, 0.1742], ["Ga", 0.5, 0.8333, 0.1742], ["Ga", 0.5, 0.3333, 0.1742], ["Ga", 0.6667, 0.6667, 0.1742], ["Ga", 0.8333, 1.0, 0.1742], ["Ga", 0.6667, 0.1667, 0.1742], ["Ga", 0.8333, 0.5, 0.1742], ["Ga", 0.0, 0.8333, 0.1742], ["Ga", 1.0, 0.3333, 0.1742], ["N", 0.0, 0.5, 0.1885], ["N", 0.1667, 0.8333, 0.1885], ["N", 0.0, 0.0, 0.1885], ["N", 0.1667, 0.3333, 0.1885], ["N", 0.3333, 0.6667, 0.1885], ["N", 0.3333, 0.1667, 0.1885], ["N", 0.5, 0.5, 0.1885], ["N", 0.6667, 0.8333, 0.1885], ["N", 0.5, 0.0, 0.1885], ["N", 0.6667, 0.3333, 0.1885], ["N", 0.8333, 0.6667, 0.1885], ["N", 0.8333, 0.1667, 0.1885], ["Ga", 0.0, 0.5, 0.2323], ["Ga", 0.1667, 0.8333, 0.2323], ["Ga", 0.0, 0.0, 0.2323], ["Ga", 0.1667, 0.3333, 0.2323], ["Ga", 0.3333, 0.6667, 0.2323], ["Ga", 0.3333, 0.1667, 0.2323], ["Ga", 0.5, 0.5, 0.2323], ["Ga", 0.6667, 0.8333, 0.2323], ["Ga", 0.5, 0.0, 0.2323], ["Ga", 0.6667, 0.3333, 0.2323], ["Ga", 0.8333, 0.6667, 0.2323], ["Ga", 0.8333, 0.1667, 0.2323], ["N", 0.1667, 0.6667, 0.2466], ["N", 0.3333, 1.0, 0.2466], ["N", 0.1667, 0.1667, 0.2466], ["N", 0.3333, 0.5, 0.2466], ["N", 0.5, 0.8333, 0.2466], ["N", 0.5, 0.3333, 0.2466], ["N", 0.6667, 0.6667, 0.2466], ["N", 0.8333, 1.0, 0.2466], ["N", 0.6667, 0.1667, 0.2466], ["N", 0.8333, 0.5, 0.2466], ["N", 0.0, 0.8333, 0.2466], ["N", 1.0, 0.3333, 0.2466], ["H", 0.3333, 1.0, 0.2694], ["H", 0.1667, 0.1667, 0.2694], ["H", 0.3333, 0.5, 0.2694], ["H", 0.5, 0.8333, 0.2694], ["H", 0.6667, 0.6667, 0.2694], ["H", 0.6667, 0.1667, 0.2694], ["H", 0.8333, 0.5, 0.2694], ["H", 0.0, 0.8333, 0.2694], ["H", 1.0, 0.3333, 0.2694], ["O", 0.501, 0.4919, 0.9589], ["Ga", 0.5133, 0.8026, 0.933], ["O", 0.0628, 0.895, 0.7232], ["O", 0.3573, 0.0306, 0.7178], ["O", 0.7567, 0.3949, 0.7207], ["O", 0.3695, 0.254, 0.8415], ["O", 0.1553, 0.1893, 0.7254], ["O", 0.3569, 0.6778, 0.9588], ["O", 0.201, 0.3844, 0.8317], ["O", 0.5075, 0.142, 0.9068], ["O", 0.7853, 0.6338, 0.7509], ["O", 0.4946, 0.6572, 0.9055], ["Zr", 0.0372, 0.8151, 0.8796], ["Ga", 0.9967, 0.3201, 0.9398], ["Zr", 0.1897, 0.6588, 0.9317], ["O", 0.9664, 0.1776, 0.9129], ["O", 0.0374, 0.6926, 0.9181], ["O", 0.1786, 0.6543, 0.7518], ["Ga", 0.02, 0.7955, 0.6858], ["Ga", 0.3485, 0.8837, 0.6893], ["O", 0.545, 0.5858, 0.8419], ["Ga", 0.1755, 0.4928, 0.7411], ["O", 0.1229, 0.7134, 0.8596], ["Zr", 0.9636, 0.8684, 0.8105], ["O", 0.5134, 0.0358, 0.9607], ["O", 0.1504, 0.5101, 0.8992], ["Ga", 0.846, 0.455, 0.8088], ["Zr", 0.4846, 0.2671, 0.8764], ["Ga", 0.8198, 0.2778, 0.7438], ["O", 0.8535, 0.656, 0.6669], ["Zr", 0.3797, 0.5268, 0.8052], ["O", 0.6201, 0.2102, 0.7542], ["Ga", 0.759, 0.7907, 0.7461], ["O", 0.7737, 0.1526, 0.8649], ["O", 0.1845, 0.9898, 0.9056], ["O", 0.7109, 0.1329, 0.7127], ["O", 0.1204, 0.9595, 0.8386], ["O", 0.9247, 0.0544, 0.8277], ["O", 0.4883, 0.3355, 0.7208], ["Zr", 0.1689, 0.1816, 0.8347], ["O", 0.837, 0.3528, 0.9098], ["O", 0.3475, 0.7223, 0.6666], ["O", 0.5013, 0.0327, 0.6694], ["O", 0.8812, 0.9014, 0.9051], ["Ga", 0.0084, 0.3299, 0.6826], ["O", 0.3666, 0.8324, 0.9144], ["O", 0.3384, 0.3042, 0.9047], ["O", 0.6488, 0.8519, 0.6698], ["O", 0.4725, 0.5161, 0.6695], ["O", 0.9107, 0.4552, 0.7709], ["Ga", 0.8084, 0.0399, 0.7956], ["Ga", 0.366, 0.7909, 0.7596], ["O", 0.663, 0.8297, 0.96], ["Ga", 0.8216, 0.9586, 0.939], ["O", 0.6779, 0.9832, 0.9177], ["O", 0.6683, 0.3387, 0.6679], ["Ga", 0.0859, 0.2156, 0.7635], ["Zr", 0.4721, 0.6805, 0.6954], ["O", 0.6959, 0.3435, 0.9564], ["O", 0.9008, 0.1793, 0.7674], ["O", 0.0074, 0.96, 0.6688], ["Zr", 0.9831, 0.6509, 0.7519], ["Zr", 0.3346, 0.3399, 0.6956], ["O", 0.5051, 0.4843, 0.7809], ["Ga", 0.7474, 0.0106, 0.693], ["O", 0.8763, 0.1536, 0.667], ["Zr", 0.2412, 0.0129, 0.756], ["O", 0.3664, 0.9442, 0.7758], ["Ga", 0.4706, 0.4822, 0.9206], ["Ga", 0.8366, 0.492, 0.6857], ["O", 0.4931, 0.0972, 0.8428], ["Ga", 0.607, 0.0238, 0.8464], ["Zr", 0.8224, 0.5348, 0.9276], ["O", 0.2919, 0.1314, 0.957], ["O", 0.4153, 0.6903, 0.7826], ["Zr", 0.612, 0.4191, 0.7586], ["O", 0.4206, 0.8177, 0.7195], ["O", 0.0053, 0.3596, 0.7228], ["O", 0.6413, 0.8851, 0.8581], ["O", 0.835, 0.1821, 0.9611], ["O", 0.3438, 0.207, 0.6681], ["O", 0.0877, 0.1325, 0.875], ["Zr", 0.3315, 0.9922, 0.9341], ["O", 0.1111, 0.0886, 0.7862], ["O", 0.0763, 0.8276, 0.7778], ["Zr", 0.5621, 0.1962, 0.7045], ["O", 0.9951, 0.6383, 0.7083], ["O", 0.947, 0.4279, 0.8387], ["O", 0.2099, 0.8301, 0.9611], ["O", 0.6851, 0.3758, 0.8564], ["O", 0.9656, 0.4545, 0.6649], ["O", 0.3068, 0.504, 0.7142], ["Zr", 0.1544, 0.5512, 0.8567], ["Zr", 0.6748, 0.1662, 0.9332], ["O", 0.6578, 0.3539, 0.7997], ["O", 0.8533, 0.6242, 0.8851], ["O", 0.8064, 0.877, 0.7826], ["O", 0.3874, 0.1882, 0.7752], ["O", 0.1637, 0.33, 0.6676], ["O", 0.8576, 0.8056, 0.8513], ["O", 0.3518, 0.6585, 0.8432], ["O", 0.2053, 0.4006, 0.772], ["O", 0.9916, 0.0193, 0.9581], ["O", 0.8444, 0.9583, 0.7201], ["Ga", 0.5081, 0.7036, 0.8655], ["O", 0.0206, 0.4894, 0.9573], ["Zr", 0.7245, 0.5868, 0.8515], ["Zr", 0.1459, 0.1534, 0.923], ["Zr", 0.5165, 0.137, 0.7961], ["O", 0.8255, 0.6519, 0.959], ["O", 0.1536, 0.3159, 0.9552], ["O", 0.187, 0.8452, 0.6672], ["Zr", 0.8658, 0.0245, 0.8746], ["Ga", 0.819, 0.3331, 0.8691], ["O", 0.6077, 0.4646, 0.8992], ["Ga", 0.0244, 0.0273, 0.7069], ["O", 0.6507, 0.0465, 0.8046], ["O", 0.857, 0.6284, 0.8148], ["O", 0.5963, 0.7078, 0.7279]]}, "structure_after_r2scan": {"lattice_angstrom": [[9.567, 5.524, 0.0], [-9.567, 5.524, 0.0], [0.0, 0.0, 44.727]], "sites_fractional": [["Ga", 0.9952, 0.496, 0.625], ["Ga", 0.169, 0.8345, 0.6261], ["Ga", 1.0, 0.9964, 0.6284], ["Ga", 0.1667, 0.3325, 0.6265], ["Ga", 0.331, 0.6724, 0.627], ["Ga", 0.3327, 0.1686, 0.6284], ["Ga", 0.496, 0.5009, 0.6288], ["Ga", 0.6633, 0.8364, 0.6285], ["Ga", 0.5007, 0.004, 0.6285], ["Ga", 0.6632, 0.3319, 0.6273], ["Ga", 0.8315, 0.6648, 0.6262], ["Ga", 0.8358, 0.1641, 0.6265], ["N", 0.162, 0.6647, 0.6125], ["N", 0.3347, 0.0035, 0.6132], ["N", 0.1642, 0.164, 0.6134], ["N", 0.3314, 0.5033, 0.6133], ["N", 0.5, 0.8383, 0.6127], ["N", 0.4984, 0.3363, 0.6133], ["N", 0.6639, 0.6683, 0.6146], ["N", 0.8335, 0.996, 0.6134], ["N", 0.6691, 0.1669, 0.6137], ["N", 0.8291, 0.4976, 0.612], ["N", 0.0, 0.8317, 0.6128], ["N", 1.0, 0.3309, 0.6121], ["Ga", 0.1664, 0.6665, 0.569], ["Ga", 0.3341, 0.0011, 0.5695], ["Ga", 0.1663, 0.1659, 0.5696], ["Ga", 0.3333, 0.5007, 0.5696], ["Ga", 0.5004, 0.8346, 0.5694], ["Ga", 0.4997, 0.334, 0.5697], ["Ga", 0.6657, 0.6669, 0.57], ["Ga", 0.8334, 0.9989, 0.5696], ["Ga", 0.6667, 0.1664, 0.5697], ["Ga", 0.8324, 0.4995, 0.5689], ["Ga", 0.0002, 0.8334, 0.5693], ["Ga", 0.0002, 0.3328, 0.5688], ["N", 0.0, 0.5, 0.5549], ["N", 0.1667, 0.8333, 0.5549], ["N", 0.0, 0.0, 0.5549], ["N", 0.1667, 0.3333, 0.5549], ["N", 0.3333, 0.6667, 0.5549], ["N", 0.3333, 0.1667, 0.5549], ["N", 0.5, 0.5, 0.5549], ["N", 0.6667, 0.8333, 0.5549], ["N", 0.5, 0.0, 0.5549], ["N", 0.6667, 0.3333, 0.5549], ["N", 0.8333, 0.6667, 0.5549], ["N", 0.8333, 0.1667, 0.5549], ["Ga", 0.0, 0.5, 0.5112], ["Ga", 0.1667, 0.8333, 0.5112], ["Ga", 0.0, 0.0, 0.5112], ["Ga", 0.1667, 0.3333, 0.5112], ["Ga", 0.3333, 0.6667, 0.5112], ["Ga", 0.3333, 0.1667, 0.5112], ["Ga", 0.5, 0.5, 0.5112], ["Ga", 0.6667, 0.8333, 0.5112], ["Ga", 0.5, 0.0, 0.5112], ["Ga", 0.6667, 0.3333, 0.5112], ["Ga", 0.8333, 0.6667, 0.5112], ["Ga", 0.8333, 0.1667, 0.5112], ["N", 0.1667, 0.6667, 0.4969], ["N", 0.3333, 1.0, 0.4969], ["N", 0.1667, 0.1667, 0.4969], ["N", 0.3333, 0.5, 0.4969], ["N", 0.5, 0.8333, 0.4969], ["N", 0.5, 0.3333, 0.4969], ["N", 0.6667, 0.6667, 0.4969], ["N", 0.8333, 1.0, 0.4969], ["N", 0.6667, 0.1667, 0.4969], ["N", 0.8333, 0.5, 0.4969], ["N", 0.0, 0.8333, 0.4969], ["N", 1.0, 0.3333, 0.4969], ["Ga", 0.1667, 0.6667, 0.4531], ["Ga", 0.3333, 1.0, 0.4531], ["Ga", 0.1667, 0.1667, 0.4531], ["Ga", 0.3333, 0.5, 0.4531], ["Ga", 0.5, 0.8333, 0.4531], ["Ga", 0.5, 0.3333, 0.4531], ["Ga", 0.6667, 0.6667, 0.4531], ["Ga", 0.8333, 1.0, 0.4531], ["Ga", 0.6667, 0.1667, 0.4531], ["Ga", 0.8333, 0.5, 0.4531], ["Ga", 0.0, 0.8333, 0.4531], ["Ga", 1.0, 0.3333, 0.4531], ["N", 0.0, 0.5, 0.4388], ["N", 0.1667, 0.8333, 0.4388], ["N", 0.0, 0.0, 0.4388], ["N", 0.1667, 0.3333, 0.4388], ["N", 0.3333, 0.6667, 0.4388], ["N", 0.3333, 0.1667, 0.4388], ["N", 0.5, 0.5, 0.4388], ["N", 0.6667, 0.8333, 0.4388], ["N", 0.5, 0.0, 0.4388], ["N", 0.6667, 0.3333, 0.4388], ["N", 0.8333, 0.6667, 0.4388], ["N", 0.8333, 0.1667, 0.4388], ["Ga", 0.0, 0.5, 0.395], ["Ga", 0.1667, 0.8333, 0.395], ["Ga", 0.0, 0.0, 0.395], ["Ga", 0.1667, 0.3333, 0.395], ["Ga", 0.3333, 0.6667, 0.395], ["Ga", 0.3333, 0.1667, 0.395], ["Ga", 0.5, 0.5, 0.395], ["Ga", 0.6667, 0.8333, 0.395], ["Ga", 0.5, 0.0, 0.395], ["Ga", 0.6667, 0.3333, 0.395], ["Ga", 0.8333, 0.6667, 0.395], ["Ga", 0.8333, 0.1667, 0.395], ["N", 0.1667, 0.6667, 0.3807], ["N", 0.3333, 1.0, 0.3807], ["N", 0.1667, 0.1667, 0.3807], ["N", 0.3333, 0.5, 0.3807], ["N", 0.5, 0.8333, 0.3807], ["N", 0.5, 0.3333, 0.3807], ["N", 0.6667, 0.6667, 0.3807], ["N", 0.8333, 1.0, 0.3807], ["N", 0.6667, 0.1667, 0.3807], ["N", 0.8333, 0.5, 0.3807], ["N", 0.0, 0.8333, 0.3807], ["N", 1.0, 0.3333, 0.3807], ["H", 0.3333, 1.0, 0.3579], ["H", 0.1667, 0.1667, 0.3579], ["H", 0.3333, 0.5, 0.3579], ["H", 0.5, 0.8333, 0.3579], ["H", 0.6667, 0.6667, 0.3579], ["H", 0.6667, 0.1667, 0.3579], ["H", 0.8333, 0.5, 0.3579], ["H", 0.0, 0.8333, 0.3579], ["H", 1.0, 0.3333, 0.3579], ["Ga", 0.0017, 0.4987, 0.0005], ["Ga", 0.1704, 0.8322, 0.0011], ["Ga", 0.0024, 0.0032, 0.0], ["Ga", 0.1681, 0.3323, 0.9971], ["Ga", 0.3391, 0.6678, 0.0004], ["Ga", 0.3296, 0.1644, 0.9985], ["Ga", 0.5002, 0.4986, 0.9968], ["Ga", 0.6658, 0.831, 0.0014], ["Ga", 0.5013, 0.004, 0.0022], ["Ga", 0.6702, 0.3365, 0.9986], ["Ga", 0.8337, 0.6678, 0.0011], ["Ga", 0.8336, 0.167, 0.0026], ["N", 0.1686, 0.6635, 0.0145], ["N", 0.3337, 0.0019, 0.0151], ["N", 0.1681, 0.1696, 0.014], ["N", 0.3339, 0.4976, 0.0131], ["N", 0.5014, 0.8363, 0.0149], ["N", 0.5001, 0.331, 0.0123], ["N", 0.6648, 0.6638, 0.0143], ["N", 0.8333, 0.9989, 0.0149], ["N", 0.6686, 0.1706, 0.0152], ["N", 0.8365, 0.5004, 0.0145], ["N", 0.0036, 0.8359, 0.0138], ["N", 0.0036, 0.3337, 0.0141], ["Ga", 0.167, 0.666, 0.0581], ["Ga", 0.3333, 0.001, 0.0582], ["Ga", 0.1674, 0.1678, 0.0575], ["Ga", 0.3334, 0.4988, 0.057], ["Ga", 0.5, 0.8337, 0.0584], ["Ga", 0.4999, 0.333, 0.0567], ["Ga", 0.6656, 0.6653, 0.0578], ["Ga", 0.8334, 0.9996, 0.0583], ["Ga", 0.6669, 0.1679, 0.0584], ["Ga", 0.8335, 0.4995, 0.0579], ["Ga", 0.0006, 0.834, 0.0578], ["Ga", 0.0017, 0.334, 0.0578], ["N", 0.0, 0.5, 0.0724], ["N", 0.1667, 0.8333, 0.0724], ["N", 0.0, 0.0, 0.0724], ["N", 0.1667, 0.3333, 0.0724], ["N", 0.3333, 0.6667, 0.0724], ["N", 0.3333, 0.1667, 0.0724], ["N", 0.5, 0.5, 0.0724], ["N", 0.6667, 0.8333, 0.0724], ["N", 0.5, 0.0, 0.0724], ["N", 0.6667, 0.3333, 0.0724], ["N", 0.8333, 0.6667, 0.0724], ["N", 0.8333, 0.1667, 0.0724], ["Ga", 0.0, 0.5, 0.1161], ["Ga", 0.1667, 0.8333, 0.1161], ["Ga", 0.0, 0.0, 0.1161], ["Ga", 0.1667, 0.3333, 0.1161], ["Ga", 0.3333, 0.6667, 0.1161], ["Ga", 0.3333, 0.1667, 0.1161], ["Ga", 0.5, 0.5, 0.1161], ["Ga", 0.6667, 0.8333, 0.1161], ["Ga", 0.5, 0.0, 0.1161], ["Ga", 0.6667, 0.3333, 0.1161], ["Ga", 0.8333, 0.6667, 0.1161], ["Ga", 0.8333, 0.1667, 0.1161], ["N", 0.1667, 0.6667, 0.1304], ["N", 0.3333, 1.0, 0.1304], ["N", 0.1667, 0.1667, 0.1304], ["N", 0.3333, 0.5, 0.1304], ["N", 0.5, 0.8333, 0.1304], ["N", 0.5, 0.3333, 0.1304], ["N", 0.6667, 0.6667, 0.1304], ["N", 0.8333, 1.0, 0.1304], ["N", 0.6667, 0.1667, 0.1304], ["N", 0.8333, 0.5, 0.1304], ["N", 0.0, 0.8333, 0.1304], ["N", 1.0, 0.3333, 0.1304], ["Ga", 0.1667, 0.6667, 0.1742], ["Ga", 0.3333, 1.0, 0.1742], ["Ga", 0.1667, 0.1667, 0.1742], ["Ga", 0.3333, 0.5, 0.1742], ["Ga", 0.5, 0.8333, 0.1742], ["Ga", 0.5, 0.3333, 0.1742], ["Ga", 0.6667, 0.6667, 0.1742], ["Ga", 0.8333, 1.0, 0.1742], ["Ga", 0.6667, 0.1667, 0.1742], ["Ga", 0.8333, 0.5, 0.1742], ["Ga", 0.0, 0.8333, 0.1742], ["Ga", 1.0, 0.3333, 0.1742], ["N", 0.0, 0.5, 0.1885], ["N", 0.1667, 0.8333, 0.1885], ["N", 0.0, 0.0, 0.1885], ["N", 0.1667, 0.3333, 0.1885], ["N", 0.3333, 0.6667, 0.1885], ["N", 0.3333, 0.1667, 0.1885], ["N", 0.5, 0.5, 0.1885], ["N", 0.6667, 0.8333, 0.1885], ["N", 0.5, 0.0, 0.1885], ["N", 0.6667, 0.3333, 0.1885], ["N", 0.8333, 0.6667, 0.1885], ["N", 0.8333, 0.1667, 0.1885], ["Ga", 0.0, 0.5, 0.2323], ["Ga", 0.1667, 0.8333, 0.2323], ["Ga", 0.0, 0.0, 0.2323], ["Ga", 0.1667, 0.3333, 0.2323], ["Ga", 0.3333, 0.6667, 0.2323], ["Ga", 0.3333, 0.1667, 0.2323], ["Ga", 0.5, 0.5, 0.2323], ["Ga", 0.6667, 0.8333, 0.2323], ["Ga", 0.5, 0.0, 0.2323], ["Ga", 0.6667, 0.3333, 0.2323], ["Ga", 0.8333, 0.6667, 0.2323], ["Ga", 0.8333, 0.1667, 0.2323], ["N", 0.1667, 0.6667, 0.2466], ["N", 0.3333, 1.0, 0.2466], ["N", 0.1667, 0.1667, 0.2466], ["N", 0.3333, 0.5, 0.2466], ["N", 0.5, 0.8333, 0.2466], ["N", 0.5, 0.3333, 0.2466], ["N", 0.6667, 0.6667, 0.2466], ["N", 0.8333, 1.0, 0.2466], ["N", 0.6667, 0.1667, 0.2466], ["N", 0.8333, 0.5, 0.2466], ["N", 0.0, 0.8333, 0.2466], ["N", 1.0, 0.3333, 0.2466], ["H", 0.3333, 1.0, 0.2694], ["H", 0.1667, 0.1667, 0.2694], ["H", 0.3333, 0.5, 0.2694], ["H", 0.5, 0.8333, 0.2694], ["H", 0.6667, 0.6667, 0.2694], ["H", 0.6667, 0.1667, 0.2694], ["H", 0.8333, 0.5, 0.2694], ["H", 0.0, 0.8333, 0.2694], ["H", 1.0, 0.3333, 0.2694], ["O", 0.5048, 0.4888, 0.9569], ["Ga", 0.5182, 0.8045, 0.9324], ["O", 0.051, 0.8903, 0.7238], ["O", 0.3485, 0.0244, 0.7184], ["O", 0.7487, 0.3905, 0.7211], ["O", 0.3522, 0.2439, 0.8406], ["O", 0.1471, 0.1846, 0.7255], ["O", 0.3616, 0.6765, 0.9592], ["O", 0.1922, 0.3804, 0.8316], ["O", 0.503, 0.1449, 0.9077], ["O", 0.7766, 0.6298, 0.7523], ["O", 0.4807, 0.6533, 0.9052], ["Zr", 0.0278, 0.8094, 0.8804], ["Ga", 0.992, 0.3199, 0.9387], ["Zr", 0.2023, 0.6587, 0.9315], ["O", 0.9572, 0.1705, 0.9137], ["O", 0.0528, 0.699, 0.9179], ["O", 0.1678, 0.6459, 0.7532], ["Ga", 0.0134, 0.7918, 0.6864], ["Ga", 0.3417, 0.8801, 0.6898], ["O", 0.5407, 0.5933, 0.8394], ["Ga", 0.1691, 0.4879, 0.7412], ["O", 0.1017, 0.6989, 0.8599], ["Zr", 0.9448, 0.854, 0.8117], ["O", 0.511, 0.0373, 0.961], ["O", 0.145, 0.5049, 0.8993], ["Ga", 0.8282, 0.4501, 0.8109], ["Zr", 0.4696, 0.2571, 0.8746], ["Ga", 0.81, 0.2738, 0.7445], ["O", 0.8482, 0.6521, 0.6672], ["Zr", 0.3728, 0.5229, 0.8049], ["O", 0.6098, 0.2071, 0.755], ["Ga", 0.7519, 0.7868, 0.7462], ["O", 0.7669, 0.1464, 0.8654], ["O", 0.1804, 0.9849, 0.905], ["O", 0.7009, 0.128, 0.7138], ["O", 0.1025, 0.9479, 0.839], ["O", 0.9104, 0.0444, 0.8278], ["O", 0.4793, 0.3289, 0.7217], ["Zr", 0.1522, 0.1754, 0.8335], ["O", 0.84, 0.3488, 0.9103], ["O", 0.3417, 0.7188, 0.6667], ["O", 0.4953, 0.0287, 0.6699], ["O", 0.8916, 0.9133, 0.9075], ["Ga", 0.0023, 0.3261, 0.6832], ["O", 0.369, 0.8337, 0.9145], ["O", 0.3216, 0.2894, 0.9062], ["O", 0.6423, 0.8495, 0.6701], ["O", 0.466, 0.5113, 0.6699], ["O", 0.8913, 0.4504, 0.7722], ["Ga", 0.7969, 0.033, 0.7955], ["Ga", 0.3561, 0.7848, 0.7598], ["O", 0.6658, 0.8367, 0.9601], ["Ga", 0.8243, 0.9779, 0.9401], ["O", 0.6738, 0.9843, 0.9173], ["O", 0.6629, 0.3354, 0.6683], ["Ga", 0.0749, 0.21, 0.7632], ["Zr", 0.4656, 0.6766, 0.6954], ["O", 0.7038, 0.3449, 0.9573], ["O", 0.8903, 0.1755, 0.768], ["O", 1.0, 0.9558, 0.6691], ["Zr", 0.9736, 0.6439, 0.7526], ["Zr", 0.3283, 0.3348, 0.6961], ["O", 0.4922, 0.4755, 0.7801], ["Ga", 0.7386, 0.008, 0.6935], ["O", 0.8684, 0.1509, 0.6677], ["Zr", 0.228, 0.0041, 0.7566], ["O", 0.3532, 0.9353, 0.7765], ["Ga", 0.4507, 0.4729, 0.9194], ["Ga", 0.8314, 0.4883, 0.6863], ["O", 0.4873, 0.0966, 0.8435], ["Ga", 0.5998, 0.0212, 0.8467], ["Zr", 0.8561, 0.5424, 0.9317], ["O", 0.2859, 0.1225, 0.9578], ["O", 0.4093, 0.6866, 0.7826], ["Zr", 0.6064, 0.4163, 0.759], ["O", 0.4113, 0.811, 0.72], ["O", 0.9968, 0.3556, 0.7235], ["O", 0.6283, 0.8802, 0.8592], ["O", 0.8311, 0.1746, 0.9609], ["O", 0.3398, 0.2027, 0.6687], ["O", 0.0755, 0.1284, 0.874], ["Zr", 0.3271, 0.9908, 0.9342], ["O", 0.0974, 0.0822, 0.7863], ["O", 0.0612, 0.8181, 0.7787], ["Zr", 0.5533, 0.1922, 0.7046], ["O", 0.9877, 0.6348, 0.709], ["O", 0.9365, 0.419, 0.8385], ["O", 0.2144, 0.8261, 0.9617], ["O", 0.6826, 0.374, 0.858], ["O", 0.961, 0.4516, 0.6655], ["O", 0.301, 0.4998, 0.7146], ["Zr", 0.1423, 0.5423, 0.8563], ["Zr", 0.6687, 0.167, 0.9332], ["O", 0.6407, 0.3476, 0.801], ["O", 0.8359, 0.6237, 0.8919], ["O", 0.7939, 0.8695, 0.7831], ["O", 0.3706, 0.1764, 0.7764], ["O", 0.1569, 0.3255, 0.6681], ["O", 0.8435, 0.8014, 0.8545], ["O", 0.3381, 0.6552, 0.843], ["O", 0.1943, 0.3942, 0.7723], ["O", 0.9917, 0.0231, 0.9595], ["O", 0.8359, 0.9569, 0.7208], ["Ga", 0.4944, 0.6982, 0.8647], ["O", 0.0146, 0.4932, 0.9569], ["Zr", 0.7087, 0.5831, 0.8561], ["Zr", 0.1308, 0.1388, 0.9222], ["Zr", 0.5045, 0.1311, 0.7962], ["O", 0.8396, 0.6557, 0.9609], ["O", 0.1485, 0.3192, 0.9551], ["O", 0.1805, 0.842, 0.6678], ["Zr", 0.8536, 0.0128, 0.8746], ["Ga", 0.813, 0.3267, 0.8696], ["O", 0.5636, 0.4609, 0.8898], ["Ga", 0.0148, 0.0235, 0.707], ["O", 0.6404, 0.0414, 0.8051], ["O", 0.8433, 0.6228, 0.8186], ["O", 0.5906, 0.7029, 0.7276]]}, "definitions": "The barrier for holes is the channel's valence edge less the insulator's, and that for electrons is the insulator's conduction edge less the channel's. By our own rule, the glass's valence edge passes over one filled level for every 20 anions, which in oxides usually puts it 0.2 to 0.7 eV under the highest, and with nitrogen can put it further. Its conduction edge passes over up to as many empty levels that are spread over fewer than ten atoms.", "run_times": ["r²SCAN and HSE06 on the channel's crystal (4 atoms): 11 s on 16 vCPUs (Intel Xeon).", "melt, quench and vibrations of the glass with PET-MAD, 6 runs (110 atoms): 1,661 to 1,994 s each on 4 vCPUs (AMD EPYC).", "r²SCAN relaxation of the glass in the DFT code, 6 runs (110 atoms): 145 to 671 s each on 16 vCPUs (AMD EPYC, Intel Xeon).", "levels of the glass in the DFT code, once with HSE06 and twice with dielectric-dependent PBE0, 6 runs (110 atoms): 253 to 833 s each on 16 vCPUs (AMD EPYC, Intel Xeon).", "melt and quench of the insulator on the channel with PET-MAD, 10 runs (287 atoms): 957 to 2,162 s each on 16 vCPUs (AMD EPYC).", "r²SCAN relaxation of the stack in the DFT code, 10 runs (377 atoms): 324 to 609 s each on 16 vCPUs (AMD EPYC, Intel Xeon)."]}